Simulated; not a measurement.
{"reaction": "[Ni(H₂O)₆]²⁺ + C₂H₃N ⇌ [Ni(C₂H₃N)(H₂O)₅]²⁺ + H₂O", "what": "Binding of C₂H₃N, to give Ni(II) with 1 × acetonitrile, at a net charge of +2", "ligand": {"name": "acetonitrile", "as_a_neutral_molecule": "C₂H₃N", "SMILES_without_its_movable_protons,_and_with_its_donors_numbered": "CC#[N:1]"}, "about": "An equilibrium in water at 25 °C and infinite dilution, of the sort that decides what wet etches, cleans and polishes dissolve and keep in solution. A complex here has one central atom, and is given in its lowest form found, with whatever number of bound waters that has. Ions and ligands are crossed to fill series, so many of these species would really precipitate, polymerise or react further, or form too slowly to be seen, and none of that is considered.", "series": ["Binding of C₂H₃N, to give M(II) with 1 × acetonitrile, at a net charge of +2", "Binding of L, with a charge of 0, to give Ni(II) with 1 × L, at a net charge of +2", "Binding of C₂H₃N, to give Ni(II) with n × acetonitrile, at a net charge of +2"], "method": {"solvent": "There are two models of the water, both inside a continuum. The fuller one gives each solute 12 explicit outer waters, beyond any that are bound to its centre. The other has no outer waters. The continuum has no hydrogen bonds, and hydrates small or highly charged ions too weakly, so without outer waters a reaction that neutralises charge is often too favourable by many powers of ten.", "structures": "The learned potential OrbMol-v2, with a cheap continuum and corrections from DFT, searched the number of bound waters, the donors, the protons' places, the shape and the conformation. The lowest forms were then relaxed in B3LYP-D4 by PySCF, in C-PCM water with SMD's radii, with def2-SVP on H to F, def2-TZVP on heavier atoms (less the main groups' f functions), and diffuse functions on N, chalcogens and halogens. They were ranked by their free energy in ωB97M-V, the main method, less 8 kJ/mol for each bound water, which is our estimate of its gain from outer waters. The lowest was given outer waters, as were any close second and any likely form with one or two more bound waters, which may last only among outer ones. The lowest of those was then taken, by that method and the potential's vibrations, or by DFT's own where those were in doubt. It's used in every method. The model with no outer waters uses the form from which that cluster was begun, which needn't be its own lowest. Except under its clusters, a species is described below as it is with no outer waters.", "outer_waters": "The learned potential searched about 250 arrangements of the outer waters on that form, and B3LYP-D4 relaxed the whole of the likeliest cluster in which the solute keeps its protons and ligands. Its vibrations are from one-sided differences of DFT's forces, less the potential's estimate of their anharmonic error. A solute X has the chemical potential of X(H₂O)₁₂, less that of (H₂O)₁₂ at a twelfth of the liquid's concentration. One minimum so stands for the liquid's many arrangements. Bound waters may come off as it relaxes, which leaves more than 12 outer ones, and those further ones are subtracted at water's own chemical potential. The solute's conformation isn't searched again among the waters, so it may keep an inner hydrogen bond that they would really open. A free ligand, or an ion with only water's ligands, usually has the mean of two or three independent searches. Any CCSD(T) value with outer waters is ωB97M-V's, plus what CCSD(T) changes in the reaction without them, in which each proton is for this counted as H₃O⁺ less H₂O. There is none if a species has another form among the waters.", "free_energies": "All methods share the terms for nuclear motion: a rigid rotor with B3LYP-D4's unscaled harmonic vibrations, from differences of its forces, with Grimme's free-rotor entropy for modes under about 100 cm⁻¹. Small imaginary wavenumbers, which waters' nearly free turns often give, count as real. The terms include the spin's multiplicity and the symmetry number, which for a complex and its clusters is that of its donors on the nearest ideal polyhedron, halved if it's chiral and its ligand isn't. A linear complex has the whole molecule's, if that is larger. Other forms, conformers and orbital degeneracy aren't counted. Solutes are at 1 mol/L, and water is the pure liquid.", "energies": "Final energies are single points by PySCF, in the def2-TZVPD basis with density fitting, in SMD's continuum of water at 25 °C, with SMD18's radii for Br and I and at least 2 Å for each metal. Elements past Kr have def2's scalar-relativistic core potentials, and there is no other relativity, no spin–orbit coupling and no counterpoise correction. The second continuum is C-PCM, with 1.2 times the van der Waals radii (1.32 Å for H, and at least 2.4 Å for metals) and no surface tensions. The values in a vacuum are on the same structures. There most ions with two or more negative charges don't bind their last electrons, which only the basis holds in. Open shells are unrestricted. Several fillings of the centre's open shell were tried where its levels lie close. ", "water": "With outer waters, a water molecule's chemical potential is the step from (H₂O)₁₂ to (H₂O)₁₃, by the means of about 16 searches of each. Without them, it's that of one molecule in the continuum, at 55.34 mol/L.", "properties": "Charges, spins and Wiberg's bond orders are of ωB97M-V's orbitals in SMD, in intrinsic atomic orbitals that are built on the free atoms' Hartree–Fock orbitals. The frontier levels are that calculation's too, where the lowest empty one is often a diffuse state, and the dipole is about the centre of mass.", "tests": "Of 464 species that were searched again with twice the starts, 13 came out over 14 kJ/mol lower with outer waters, which is 2.5 powers of ten in a constant, and 13 as much higher. The largest fall was 25 kJ/mol. Of 925 searches of outer waters on ions that had several, 1 ended over 25 kJ/mol above their middle one, or the lower of two. Such a stray is left out, but wouldn't be noticed in a complex with a ligand, which nearly always has only one. In 189 reactions with no outer waters, ωB97M-V/def2-QZVPPD was 2.9 kJ/mol from the main method on average (4.2% of their free energies' mean size). In 189 reactions with no outer waters, ωB97M-V by Psi4 was 0.9 kJ/mol from the main method on average (1.3% of their free energies' mean size).", "runs": "The runs below include those on rival forms, whose warnings needn't apply to the forms that are used."}, "results": [{"model": "with 12 outer waters", "equation": "[Ni(H₂O)₆]²⁺ + C₂H₃N ⇌ [Ni(C₂H₃N)(H₂O)₅]²⁺ + H₂O", "known_error": "Against 553 binding constants that were measured, or follow from measured constants, ωB97M-V's values with 12 outer waters were 2.5 powers of ten off on average (50% of their mean size), with a mean error of +1.8. The other methods' average misses were: PBE0-D3(BJ) 3.3, r²SCAN-D4 2.9, CCSD(T) 2.5 (on 131). Between like-charged cases that differ only in the ion or the ligand, the 2741 changes were off by 67% of their measured mean size, and 92% of the 1754 of a power of ten or more had the right sign. Within one oxidation state, the 2708 changes were off by 67% of their measured mean size, and 92% of the 1736 of a power of ten or more had the right sign. The check of ωB97M-V, whose marks were 2 powers of ten, 50% and 85%, was missed. For the 270 with a ligand that we class, like this one, as binding by one donor, the mean error was +0.3, with a standard deviation of 1.9. For the 78 with this case's charges, the mean error was +2.4, with a standard deviation of 1.8. For the 43 with this ion, the mean error was +3.4, with a standard deviation of 2.5. Too few have this ligand to give an error for those.", "scatter": "Independent searches of one solute's outer waters scatter by about 6 kJ/mol, which here is a standard deviation of about 1.3 in the value.", "log₁₀ K of binding": {"ωB97M-V": 4.5, "PBE0-D3(BJ)": 5.5, "r²SCAN-D4": 5.3}, "agreement": "The 3 methods agree in sign, and span 1.0, or 22% of ωB97M-V's value. They share the structures and the model of the water, whose errors aren't in that spread."}, {"model": "with no outer waters", "equation": "[Ni(H₂O)₆]²⁺ + C₂H₃N ⇌ [Ni(C₂H₃N)(H₂O)₅]²⁺ + H₂O", "known_error": "Against 553 binding constants that were measured, or follow from measured constants, ωB97M-V's values with no outer waters were 9.3 powers of ten off on average (185% of their mean size), with a mean error of +9.3. The other methods' average misses were: PBE0-D3(BJ) 10.0, r²SCAN-D4 10.1, LC-ωPBE-D3(BJ) 10.4, CCSD(T) 9.1 (on 188). Between like-charged cases that differ only in the ion or the ligand, the 2741 changes were off by 121% of their measured mean size, and 93% of the 1754 of a power of ten or more had the right sign. Within one oxidation state, the 2708 changes were off by 120% of their measured mean size, and 93% of the 1736 of a power of ten or more had the right sign. The check of ωB97M-V, whose marks were 2 powers of ten, 50% and 85%, was missed. For the 270 with a ligand that we class, like this one, as binding by one donor, the mean error was +6.9, with a standard deviation of 5.1. For the 78 with this case's charges, the mean error was +4.3, with a standard deviation of 3.5. For the 43 with this ion, the mean error was +9.3, with a standard deviation of 5.4. Too few have this ligand to give an error for those.", "log₁₀ K of binding": {"ωB97M-V": 0.2, "PBE0-D3(BJ)": 0.8, "r²SCAN-D4": 0.9, "LC-ωPBE-D3(BJ)": 1.1}, "agreement": "The 4 methods agree in sign, and span 0.9. They share the structures and the model of the water, whose errors aren't in that spread.", "in_another_continuum": {"ωB97M-V in C-PCM": -0.2}}], "free_energy's_parts_kJ_per_mol": {"ωB97M-V energy in a vacuum": -75.4, "ωB97M-V SMD solvation": 67.5, "B3LYP-D4 nuclear motion, with spin and symmetry": 6.7, "total with no outer waters": -1.2, "ωB97M-V change to the model with outer waters": -24.7, "total with 12 outer waters": -25.9}, "species": [{"species": "[Ni(H₂O)₆]²⁺", "spin": "triplet", "spins_tried": ["triplet"], "ωB97M-V_⟨S²⟩": 2.003, "coordination_number": 6, "shape": "octahedral", "bonds_to_the_centre": [{"donor": "H₂O", "B3LYP-D4_lengths_Å": [2.083, 2.084, 2.085, 2.086, 2.086, 2.088], "ωB97M-V_bond_orders": [0.17, 0.17, 0.17, 0.17, 0.17, 0.16]}], "ωB97M-V_charges_e": {"Ni": 1.42, "H₂O, on average": 0.1}, "ωB97M-V_spin_on_the_centre": 1.78, "most_positive_proton": {"on": "O", "ωB97M-V_charge_e": 0.436, "B3LYP-D4_bond_length_Å": 0.972}, "ωB97M-V_levels_eV": {"highest filled": -11.33, "lowest empty": 0.349}, "ωB97M-V_dipole_D": 3.65, "ωB97M-V_SMD_solvation_energy_kJ_per_mol": -916.6, "B3LYP-D4_zero_point_energy_kJ_per_mol": 390.5, "B3LYP-D4_symmetric_stretch_of_the_bonds_to_the_centre_cm⁻¹": 361, "symmetry_number": 24, "searched": {"relaxations by the learned potential": 264, "constitutions ranked by DFT": 7, "forms that DFT began to relax": 5}, "its_clusters_with_outer_waters": [{"hydrogen_bonds_given_to_the_outer_waters": 12, "hydrogen_bonds_taken_from_them": 6, "ωB97M-V_charge_on_them_e": 0.51, "B3LYP-D4_bonds_to_the_centre_Å": {"H₂O": [2.1, 2.103, 2.104, 2.112, 2.113, 2.114]}, "ωB97M-V_chemical_potential_less_that_with_no_outer_waters_kJ_per_mol": -19.2}, {"hydrogen_bonds_given_to_the_outer_waters": 12, "hydrogen_bonds_taken_from_them": 5, "ωB97M-V_charge_on_them_e": 0.55, "B3LYP-D4_bonds_to_the_centre_Å": {"H₂O": [2.098, 2.099, 2.101, 2.102, 2.119, 2.124]}, "ωB97M-V_chemical_potential_less_that_with_no_outer_waters_kJ_per_mol": -19.9}, {"hydrogen_bonds_given_to_the_outer_waters": 12, "hydrogen_bonds_taken_from_them": 5, "ωB97M-V_charge_on_them_e": 0.56, "B3LYP-D4_bonds_to_the_centre_Å": {"H₂O": [2.079, 2.094, 2.108, 2.108, 2.121, 2.14]}, "ωB97M-V_chemical_potential_less_that_with_no_outer_waters_kJ_per_mol": -19.3}]}, {"species": "C₂H₃N", "spin": "singlet", "ωB97M-V_most_negative_donor's_charge_e": -0.41, "ωB97M-V_levels_eV": {"highest filled": -11.78, "lowest empty": 1.219}, "ωB97M-V_dipole_D": 5.35, "ωB97M-V_SMD_solvation_energy_kJ_per_mol": -17.9, "B3LYP-D4_zero_point_energy_kJ_per_mol": 117.6, "symmetry_number": 3, "searched": {"relaxations by the learned potential": 88, "constitutions ranked by DFT": 1, "forms that DFT began to relax": 1}, "its_clusters_with_outer_waters": [{"hydrogen_bonds_given_to_the_outer_waters": 0, "hydrogen_bonds_taken_from_them": 1, "ωB97M-V_charge_on_them_e": -0.06, "ωB97M-V_chemical_potential_less_that_with_no_outer_waters_kJ_per_mol": 25.1}, {"hydrogen_bonds_given_to_the_outer_waters": 0, "hydrogen_bonds_taken_from_them": 1, "ωB97M-V_charge_on_them_e": -0.05, "ωB97M-V_chemical_potential_less_that_with_no_outer_waters_kJ_per_mol": 14.4}, {"hydrogen_bonds_given_to_the_outer_waters": 0, "hydrogen_bonds_taken_from_them": 1, "ωB97M-V_charge_on_them_e": -0.06, "ωB97M-V_chemical_potential_less_that_with_no_outer_waters_kJ_per_mol": 18.5}]}, {"species": "[Ni(C₂H₃N)(H₂O)₅]²⁺", "spin": "triplet", "spins_tried": ["triplet"], "ωB97M-V_⟨S²⟩": 2.003, "coordination_number": 6, "shape": "octahedral", "opposite_each_other": ["H₂O and H₂O", "H₂O and H₂O", "H₂O and N of C₂H₃N"], "bonds_to_the_centre": [{"donor": "N of C₂H₃N", "B3LYP-D4_lengths_Å": [2.032], "ωB97M-V_bond_orders": [0.22]}, {"donor": "H₂O", "B3LYP-D4_lengths_Å": [2.089, 2.094, 2.095, 2.096, 2.098], "ωB97M-V_bond_orders": [0.17, 0.16, 0.16, 0.16, 0.16]}], "ωB97M-V_charges_e": {"Ni": 1.41, "C₂H₃N": 0.11, "H₂O, on average": 0.1}, "ωB97M-V_spin_on_the_centre": 1.78, "most_positive_proton": {"on": "O", "ωB97M-V_charge_e": 0.436, "B3LYP-D4_bond_length_Å": 0.971}, "ωB97M-V_levels_eV": {"highest filled": -11.415, "lowest empty": 0.37}, "ωB97M-V_dipole_D": 4.41, "ωB97M-V_SMD_solvation_energy_kJ_per_mol": -836.1, "B3LYP-D4_zero_point_energy_kJ_per_mol": 448.6, "symmetry_number": 4, "searched": {"relaxations by the learned potential": 132, "constitutions ranked by DFT": 4, "forms that DFT began to relax": 4}, "B3LYP-D4_harmonic_wavenumbers_cm⁻¹": "32i 22 50 58 66 76 105 123 133 136 142 156 166 177 188 199 202 234 273 318 343 348 362 427 428 453 458 482 488 508 601 611 624 632 672 968 1026 1027 1360 1391 1392 1580 1586 1590 1595 1596 2410 3048 3152 3152 3745 3746 3746 3748 3750 3817 3818 3818 3821 3823", "B3LYP-D4_atoms_Å": "Ni 0.000 0.000 0.000; C -2.631 -2.172 3.137; C -1.811 -1.486 2.160; N -1.156 -0.941 1.381; H -2.280 -3.209 3.244; H -2.554 -1.654 4.105; H -3.679 -2.169 2.800; O -0.909 -1.057 -1.562; O 1.120 0.991 -1.459; O -1.364 1.588 -0.115; O 1.441 -1.523 0.077; O 1.073 0.977 1.512; H -0.916 -0.566 -2.401; H -1.834 -1.309 -1.406; H 1.959 0.545 -1.663; H 1.364 1.903 -1.231; H -1.341 2.053 -0.968; H -2.292 1.327 0.005; H 1.595 -1.958 -0.778; H 2.315 -1.223 0.376; H 1.649 1.684 1.176; H 0.516 1.402 2.186", "its_clusters_with_outer_waters": [{"hydrogen_bonds_given_to_the_outer_waters": 9, "hydrogen_bonds_taken_from_them": 1, "ωB97M-V_charge_on_them_e": 0.59, "B3LYP-D4_bonds_to_the_centre_Å": {"N of C₂H₃N": [2.053], "H₂O": [2.056, 2.085, 2.105, 2.11, 2.121]}, "ωB97M-V_chemical_potential_less_that_with_no_outer_waters_kJ_per_mol": -33.9}], "the_first_cluster's_B3LYP-D4_atoms_Å": "Ni 0.000 0.000 0.000; C -3.131 -2.488 2.378; C -2.114 -1.736 1.672; N -1.313 -1.134 1.099; H -2.864 -3.555 2.381; H -3.205 -2.124 3.414; H -4.099 -2.352 1.871; O -0.601 -0.974 -1.743; O 1.302 1.217 -1.024; O -1.492 1.473 -0.193; O 1.504 -1.464 0.213; O 0.748 0.874 1.782; H -0.526 -0.427 -2.561; H -1.545 -1.278 -1.714; H 1.577 1.160 -1.966; H 1.325 2.167 -0.757; H -1.418 1.941 -1.071; H -2.414 1.114 -0.183; H 1.469 -2.073 -0.540; H 2.416 -1.073 0.196; H 1.661 1.221 1.658; H 0.224 1.679 1.991; O -3.209 -1.732 -1.677; H -3.612 -0.952 -1.225; H -3.342 -2.473 -1.066; O 2.318 0.981 -3.576; H 2.769 1.780 -3.888; H 3.033 0.352 -3.286; O 4.119 -0.738 -2.558; H 5.037 -0.624 -2.849; H 4.127 -0.538 -1.591; O -4.166 2.427 -2.536; H -4.593 3.275 -2.342; H -3.202 2.631 -2.601; O 1.406 3.788 -0.085; H 1.080 4.279 -0.872; H 0.654 3.770 0.549; O -4.049 0.610 -0.530; H -4.231 1.290 -1.232; H -4.748 0.705 0.134; O -1.423 2.679 -2.583; H -1.016 2.008 -3.181; H -0.834 3.466 -2.593; O -0.684 3.246 1.665; H -1.320 3.758 2.185; H -1.204 2.710 1.017; O 3.201 2.117 1.274; H 3.700 2.540 1.989; H 2.779 2.842 0.765; O 3.942 -0.279 0.160; H 3.769 0.621 0.530; H 4.638 -0.665 0.713; O 0.296 4.882 -2.405; H -0.155 5.737 -2.312; H 0.903 5.003 -3.153; O -0.320 0.597 -3.976; H -0.600 0.285 -4.849; H 0.663 0.695 -4.010"}], "run_times": ["a search by a learned potential (OrbMol-v2, with a cheap continuum), with single points by B3LYP-D4 in C-PCM water in PySCF, 3 runs (3 to 19 atoms): 18 to 114 s each on 8 vCPUs (AMD EPYC, Intel Xeon).", "relaxation of the likeliest forms by B3LYP-D4 in C-PCM water, in PySCF, 3 runs (19 to 22 atoms): 295 to 481 s each on 8 vCPUs (AMD EPYC).", "a search by a learned potential (OrbMol-v2, with a cheap continuum), with single points and forces by B3LYP-D4 in C-PCM water in PySCF, 2 runs (19 to 22 atoms): 161 to 189 s each on 8 vCPUs (AMD EPYC, Intel Xeon).", "relaxation of the likeliest forms by B3LYP-D4 in C-PCM water, in PySCF, 2 runs (3 to 6 atoms): 17 to 21 s each on 4 vCPUs (AMD EPYC, Intel Xeon).", "vibrations by B3LYP-D4 in C-PCM water, in PySCF, 2 runs (3 to 6 atoms): 5 to 19 s each on 4 vCPUs (AMD EPYC).", "def2-TZVPD single points in PySCF, in four functionals in SMD water, and in ωB97M-V also in C-PCM and a vacuum, 10 runs (3 to 22 atoms): 11 to 721 s each on 4 vCPUs (AMD EPYC, Intel Xeon).", "vibrations by B3LYP-D4 in C-PCM water, in PySCF, 3 runs (19 to 22 atoms): 258 to 593 s each on 16 vCPUs (AMD EPYC, Intel Xeon).", "a search of outer waters by a learned potential (OrbMol-v2, with a cheap continuum), 7 runs (42 to 58 atoms): 508 to 1,250 s each on 32 vCPUs (AMD EPYC, Intel Xeon).", "relaxation with outer waters by B3LYP-D4 in C-PCM water, in PySCF, 7 runs (42 to 58 atoms): 319 to 1,588 s each on 16 vCPUs (AMD EPYC, Intel Xeon).", "vibrations with outer waters by B3LYP-D4 in C-PCM water, in PySCF, 16 runs (42 to 58 atoms): 822 to 2,148 s each on 32 vCPUs (AMD EPYC, Intel Xeon).", "def2-TZVPD single points in PySCF, in three functionals in SMD water, 3 runs (55 atoms): 1,381 to 1,486 s each on 16 vCPUs (AMD EPYC, Intel Xeon).", "def2-TZVPD single points in PySCF, in three functionals in SMD water, 3 runs (42 atoms): 720 to 1,108 s each on 8 vCPUs (AMD EPYC, Intel Xeon).", "def2-TZVPD single points in PySCF, in three functionals in SMD water (58 atoms): 889 s on 32 vCPUs (AMD EPYC)."]}